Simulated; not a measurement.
{"formula": "C37H18Cl12O6P2", "space_group": "R3", "property": "relaxed structure and formation energy", "method": {"name": "r²SCAN+rVV10", "program": "dft", "known_error": "On molecular and organic crystals with hydrogen in our tests, none with a Hubbard U, it put 14 formation energies 0.1 eV per atom below their measured enthalpies, and made volumes 5% too small, on average. Its competing phases and elements may have used any of our builds. Put on one zero, their energies agreed within 0.13 meV per atom in nine of ten, but about one magnetic run in fifty ended in another state."}, "notes": ["The hull is built from a list of measured and predicted phases of these elements, in the same method. Most of those were relaxed by a learned potential and then loosely by DFT, which in a few left the potential's cell as it was.", "The formation energy leaves out zero-point energy, which matters with so much hydrogen.", "The cohesive energy is relative to free atoms, and not to free molecules.", "An organic compound can lie far above the hull and still keep, since its bonds change only over high barriers.", "The groups are judged by their atoms' distances, and leave out bonds to metals.", "A label such as C1 counts that element's sites, in the structure's order.", "The formation energy is relative to graphite, H₂ molecules, black P (measured enthalpies usually start from red P or else from white P, which lies higher), O₂ molecules and Cl₂ molecules.", "Our list of phases has no other structure of this formula, so none was compared.", "In a crystal of molecules, the gap in r²SCAN+rVV10 was typically 35 to 45% narrower than by G₀W₀ in our tests."], "values": {"formation_energy_eV_per_atom": -0.203, "energy_above_hull_meV_per_atom": 278, "cohesive_energy_eV_per_atom": 5.1, "band_gap_eV": 3.21, "gap_is_direct": true, "least_direct_gap_eV": 3.21, "density_g_per_cm3": 1.74, "volume_Å3_per_atom": 13.29, "magnetic_order": "none", "covalent_groups_of_non_metals_per_formula_unit": {"C19H18P": 1, "C18Cl12O6P": 1}, "dimensions_of_bonding": 0, "is_polar": true, "nearest_neighbours_Å": {"C–H": 1.08, "C–O": 1.34, "C–C": 1.38, "C–Cl": 1.71, "P–O": 1.71, "C–P": 1.79}, "neighbours": {"C1": "3 H at 1.09 Å and 1 P at 1.79 Å", "C2, C5, C7, C11 and C12": "1 H at 1.08 to 1.09 Å and 2 C at 1.39 to 1.40 Å (C–C–C 119 to 120°)", "C3": "2 C at 1.40 Å (120° apart) and 1 P at 1.80 Å", "C4, C6, C10 and C13": "2 C at 1.38 to 1.41 Å (118 to 121° apart) and 1 Cl at 1.71 to 1.72 Å", "C8 and C9": "1 O at 1.34 Å and 2 C at 1.38 to 1.39 Å", "H1, H2, H3, H4, H5 and H6": "1 C at 1.08 to 1.09 Å", "P1": "6 O (3 at 1.71 and 3 at 1.72 Å)", "P2": "4 C (1 at 1.79 and 3 at 1.80 Å)", "O1 and O2": "1 C at 1.34 Å and 1 P at 1.71 to 1.72 Å (C–O–P 112°)", "Cl1, Cl2, Cl3 and Cl4": "1 C at 1.71 to 1.72 Å"}, "lowest_mixture_of_other_formulas": [{"formula": "C", "share_of_atoms": 0.493}, {"formula": "(H3O)Cl", "space_group": "R3m", "share_of_atoms": 0.4, "formation_energy_eV_per_atom": -0.969, "structure_is_from": "the Materials Project"}, {"formula": "PCl3", "space_group": "P2_12_12_1", "share_of_atoms": 0.107, "formation_energy_eV_per_atom": -0.875, "structure_is_by_analogy": true}], "energy_above_that_mixture_meV_per_atom": 278}, "structure": {"cell": {"a": 17.47, "c": 11.313}, "sites": [["C", "3a", 0, 0, 0], ["C", "9b", 0.0001, 0.1198, 0.6823], ["C", "9b", 0.1094, 0.0339, 0.7891], ["C", "9b", 0.1225, 0.7716, 0.0684], ["C", "9b", 0.1347, 0.3892, 0.3767], ["C", "9b", 0.1491, 0.7168, 0.1244], ["C", "9b", 0.1524, 0.4629, 0.3095], ["C", "9b", 0.1586, 0.1156, 0.4084], ["C", "9b", 0.1623, 0.0726, 0.3067], ["C", "9b", 0.1656, 0.8181, 0.9663], ["C", "9b", 0.1789, 0.3996, 0.483], ["C", "9b", 0.1835, 0.0911, 0.856], ["C", "9b", 0.1881, 0.4247, 0.9189], ["H", "9b", 0.0038, 0.2152, 0.5599], ["H", "9b", 0.032, 0.9643, 0.033], ["H", "9b", 0.045, 0.1077, 0.6307], ["H", "9b", 0.0864, 0.3236, 0.3461], ["H", "9b", 0.1767, 0.1179, 0.9391], ["H", "9b", 0.1651, 0.3425, 0.5359], ["P", "3a", 0, 0, 0.3597], ["P", "3a", 0, 0, 0.8415], ["O", "9b", 0.0063, 0.9239, 0.4499], ["O", "9b", 0.083, 0.0085, 0.2701], ["Cl", "9b", 0.0058, 0.7724, 0.5855], ["Cl", "9b", 0.0365, 0.7806, 0.1267], ["Cl", "9b", 0.0837, 0.5355, 0.5607], ["Cl", "9b", 0.1309, 0.4238, 0.7949]], "relaxed_in": "r²SCAN+rVV10", "before_relaxation": {"source": "a measured one from the Crystallography Open Database", "space_group": "R3", "cell": {"a": 17.683, "c": 11.483}, "sites": [["C", "3a", 0, 0, 0], ["C", "9b", 0.0016, 0.1197, 0.6878], ["C", "9b", 0.1079, 0.0323, 0.7917], ["C", "9b", 0.1251, 0.7694, 0.0679], ["C", "9b", 0.1378, 0.3935, 0.38], ["C", "9b", 0.1507, 0.7156, 0.123], ["C", "9b", 0.1542, 0.4665, 0.3146], ["C", "9b", 0.1567, 0.1145, 0.4086], ["C", "9b", 0.1605, 0.0725, 0.3081], ["C", "9b", 0.1676, 0.8154, 0.9686], ["C", "9b", 0.1809, 0.4037, 0.4815], ["C", "9b", 0.1817, 0.0898, 0.8551], ["C", "9b", 0.1909, 0.4276, 0.922], ["H", "9b", 0.001, 0.209, 0.5819], ["H", "9b", 0.024, 0.969, 0.0269], ["H", "9b", 0.038, 0.104, 0.6429], ["H", "9b", 0.1013, 0.3357, 0.3466], ["H", "9b", 0.175, 0.108, 0.9219], ["H", "9b", 0.1753, 0.3607, 0.5286], ["P", "3a", 0, 0, 0.3609], ["P", "3a", 0, 0, 0.8438], ["O", "9b", 0.0062, 0.9251, 0.4502], ["O", "9b", 0.0818, 0.0084, 0.2728], ["Cl", "9b", 0.0077, 0.7752, 0.5818], ["Cl", "9b", 0.0392, 0.778, 0.1256], ["Cl", "9b", 0.0791, 0.5326, 0.565], ["Cl", "9b", 0.1335, 0.4263, 0.7992]]}}, "measured": ["Measured at 200 K: a = 17.683 Å and c = 11.483 Å (Abdalilah et al., Dalton Transactions, 2009; COD 7002430). The relaxed volume is 3.8% smaller. In the measured cell, the relaxed fractional coordinates put every atom but H within 0.09 Å of its measured place, and every H within 0.30 Å. A measured place of H is often rough, above all where it was found with X-rays, which hardly see H and put it too near the atom that it is bonded to."], "notes_on_the_results": {"notes": ["DFT reaches this structure both by itself and after a learned potential has taken the relaxation's first steps. No distortion of lower symmetry was looked for, except any that an order of spins or orbitals brings, so the crystal may be unstable against one.", "The strongest bonds, judged by their lengths, form separate C₁₉H₁₈P and C₁₈PO₆Cl₁₂ groups, and the shortest contact between those is H–O at 2.22 Å. Between atoms other than H it is C–Cl at 3.11 Å.", "No moments survive from a start with parallel spins.", "The band gap is direct, at Γ. The conduction bands are as low at a point near k = (0.05, 0, 0.23), to within 0.01 eV. Here k is in the reciprocal axes of the conventional cell."]}, "run_times": {"relaxation_and_ground_state": ["The learned potential PET-MAD, first guess at the structure, which DFT may not use (75 atoms): 40 s on 4 vCPUs (AMD EPYC).", "r²SCAN+rVV10 single point, 2 runs (75 atoms, spin-polarised): 20 s (2×2×2 k-mesh) and 85 s (3×3×3 k-mesh) on 16 vCPUs (Intel Xeon).", "r²SCAN+rVV10 relaxation, 3 runs (75 atoms): from 27 s to 47 s (both of those: 2×2×2 k-mesh, 10 steps) on 16 vCPUs, summing to 2.0 min.", "r²SCAN+rVV10 single point with band energies, 3 runs (75 atoms, 3×3×3 k-mesh): from 56 s (bands at 22 k-points) to 90 s (bands at 26 k-points) on 16 vCPUs (Intel Xeon), summing to 3.4 min.", "Together these used 1.9 vCPU-hours."]}}